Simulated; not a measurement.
{"formula": "Ni3Pt2Cu3", "space_group": "Pmmm", "property": "Bader charges", "method": {"name": "r²SCAN, with Bader's analysis of the density", "program": "our DFT code", "known_error": "In our tests on over 100 crystals, our DFT code's and VASP's mean charges of an element differed by 0.01 e in the median, and by about 0.3 e at most, in perchlorates, where our DFT code's match a calculation with all the electrons."}, "notes": ["Sites are numbered by element in the order of the structure's list, and are given only where an element's atoms differ by 0.05 e or more.", "A Bader charge is not an oxidation state: in a salt it's usually smaller, and in an alloy it also counts how the atoms share the space.", "Our own script averages the atoms' charges, and gives any maximum of the density on a bond between two like atoms of a non-metal or metalloid to those atoms.", "Electrons between the atoms, as in an electride, count as an atom's unless the density has a maximum there.", "The values leave out spin–orbit coupling.", "The remaining notes are on the crystal's structure and ground state.", "r²SCAN can give a metal moments that are too large, or that the real one lacks, and can choose the wrong order."], "structure": {"cell": {"a": 3.66, "b": 3.632, "c": 7.336}, "sites": [["Ni", "1a", 0, 0, 0], ["Ni", "1c", 0, 0, 0.5], ["Ni", "1f", 0.5, 0.5, 0], ["Pt", "2s", 0.5, 0, 0.2475], ["Cu", "1h", 0.5, 0.5, 0.5], ["Cu", "2r", 0, 0.5, 0.2505]], "relaxed_in": "r²SCAN", "starting_structure": "a calculated one from the Alexandria database"}, "values": {"mean_charges_e": {"Ni": 0.22, "Pt": -0.69, "Cu": 0.24}, "charges_of_unlike_sites_e": {"Ni1": 0.22, "Ni2": 0.19, "Ni3": 0.26}, "mean_basin_volumes_Å3": {"Ni": 10.6, "Pt": 17.2, "Cu": 10.4}}, "ground_state": {"method": "r²SCAN", "program": "our DFT code", "energy_above_hull_meV_per_atom": 51, "magnetic_order": "ferromagnetic"}, "run_times": {"this_property": ["Our DFT code, r²SCAN single point with Bader charges (8 atoms, 896 k-points, spin-polarised): 49 s on 16 vCPUs (AMD EPYC)."]}}